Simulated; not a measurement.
{"formula": "Hf3TaFe8", "space_group": "R3m", "property": "orbital make-up of the electronic states", "method": {"name": "r²SCAN, with Löwdin's projections of the states", "program": "our DFT code", "known_error": "In our tests on 61 crystals, our DFT code and VASP agreed within 0.05 eV on a centre and 1 point on a share nine times in ten, but another choice of orbitals often changes a share by 10 to 60% of itself, and typically moves a centre by 0.1 eV, or by 0.3 for an early metal's d and 0.7 for a metal's p."}, "notes": ["Our DFT code projects the states on free atoms' orbitals, made orthogonal by Löwdin's method, and our own script averages over energy, so counts and shares are approximate.", "A shell's centre is the mean energy of the middle 80% of its filled states, over all its element's atoms, and its marks are the means around their 10% and 90% points. Its count includes its share of the bonds, so a formally empty shell has one too.", "Energies are from the Fermi level, and states are counted down to −12 eV, or −17 for Hf 5d and Ta 5d. A shell may have gaps between its marks, so its centre is a mean and needn't be a level. Weight in a distant band can pull a mark far out, and the centre too.", "Densities of states are of both spins, and are converged to about 5%, except beside narrow peaks and in dips. Those at the Fermi level are averaged over about 0.1 eV, so beside a steep edge they take in its tail.", "The rest of the states lies in shells that aren't named, such as most elements' outer s, or in no orbital, as between the atoms. Most metals' empty p shells aren't projected on, so their neighbours' counts and shares take in part of that weight.", "These states are calculated without spin–orbit coupling, which would split Hf 5d and Ta 5d.", "The remaining notes are on the crystal's structure and ground state.", "r²SCAN puts the magnetic metals Cr, Fe and Co too low in energy beside many of their compounds, so one that has been made can seem unstable, most of all where that element is among its competing phases.", "The magnetic orders were compared without spin–orbit coupling, which is strong on Ta, and can change which is lowest.", "r²SCAN can give a metal moments that are too large, or that the real one lacks, and can choose the wrong order."], "caution": "The crystal's structure or ground state is in some doubt; see the notes after the results.", "structure": {"cell": {"a": 4.939, "c": 24.2}, "sites": [["Hf", "3a", 0, 0, 0], ["Hf", "3a", 0, 0, 0.1256], ["Hf", "3a", 0, 0, 0.5016], ["Ta", "3a", 0, 0, 0.6259], ["Fe", "3a", 0, 0, 0.3131], ["Fe", "3a", 0, 0, 0.8133], ["Fe", "9b", 0.1669, 0.8331, 0.3958], ["Fe", "9b", 0.1666, 0.8334, 0.8973]], "relaxed_in": "r²SCAN", "starting_structure": "a calculated one from the Alexandria database"}, "values": {"filled_shells": {"Hf 5d": {"electrons_per_atom": 3.2, "centre_eV": -2.54, "lower_mark_eV": -4.8, "upper_mark_eV": -0.9}, "Ta 5d": {"electrons_per_atom": 4.0, "centre_eV": -2.61, "lower_mark_eV": -4.7, "upper_mark_eV": -0.8}, "Fe 3d": {"electrons_per_atom": 6.7, "centre_eV": -2.62, "lower_mark_eV": -4.4, "upper_mark_eV": -1.1}}, "states_at_the_fermi_level_per_eV_per_atom": 0.5, "mean_states_per_eV_per_atom_in_ranges_from_the_fermi_level": {"−1.5 to 0 eV": 1.03, "−0.3 to 0 eV": 0.5, "0 to 0.3 eV": 0.54, "0 to 1.5 eV": 1.08}, "shares_at_the_fermi_level_percent": {"Fe 3d": 54, "Hf 5d": 20, "Ta 5d": 11, "the rest": 16}, "states_at_the_fermi_level_per_eV_per_atom_of_its_element": {"Hf 5d": 0.39, "Ta 5d": 0.65, "Fe 3d": 0.4}}, "ground_state": {"method": "r²SCAN", "program": "our DFT code", "energy_above_hull_meV_per_atom": 5, "magnetic_order": "ferrimagnetic"}, "notes_on_the_results": {"notes": ["Within 1.5 eV of the Fermi level the density of states, per eV and atom and averaged over about 0.1 eV, is highest (2.23) at −1.35 eV. It stays above half of that from −2.53 to −0.93 eV, which reaches beyond those 1.5 eV. Within 1.5 eV of the Fermi level it is lowest (0.31) at −0.60 eV.", "The remaining notes are on the crystal's structure and ground state.", "Learned potentials relaxed some other structures of this formula and put them higher, and DFT didn't calculate them, so one may still be lower."]}, "run_times": {"this_property": ["Our DFT code, r²SCAN single point with density of states (12 atoms, 9×9×9 k-mesh, 16×16×16 k-mesh for the density of states, spin-polarised): 3.8 min on 16 vCPUs (AMD EPYC)."]}}